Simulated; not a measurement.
{"defect": "a vacancy of O", "place": "2.1 Å from the electrode's outer plane at interface 2", "stack": "amorphous Ta₂O₅ between TiN(001) electrodes", "series": ["A vacancy of O, in a stack of amorphous Ta₂O₅ between TiN(001) electrodes, by its depth", "A vacancy of O at the interface, for amorphous Ta₂O₅ between electrodes, by the electrode"], "model": "The clean cell has 270 atoms and an area of 116 Å², with sides of 10.8 and 10.8 Å. It repeats the electrode and the oxide with no vacuum, so it's a shorted capacitor with two interfaces, whose outer planes of metal are 18.3 Å apart. The electrode is 5 atomic planes of rock-salt TiN(001). It has r²SCAN's lattice. The oxide has its exact formula, with no further oxygen for the electrode. So thin a glass lies partly in layers along the electrodes. The learned potential PET-MAD melted the oxide and cooled it over 19 ps to its bulk's density, with springs that kept the electrode whole and the layers from mixing. r²SCAN took the lowest of 3 such stacks, tried 28 local disturbances on it (none of the last round lowered it by over 0.06 eV), and relaxed its atoms and period. It is one model, and a real interface has many structures. A barrier comes from a straight line through the oxide's inner potentials, extended towards the metal, though in a glass they can bend. ", "method": "Plane-wave PAW DFT, with waves that fade out about a cutoff of 510 eV and end at 561, a shifted 2×2×1 k-mesh and 0.2 eV of Gaussian smearing, extrapolated to none. The meta-GGA r²SCAN relaxed all the atoms. The screened hybrid HSE06, the meta-GGA LAK and the GGA PBEsol are single points on its structures. Each functional's last run had a search for lower electronic states, and a free spin unless a note says otherwise. A hybrid gives the oxide the widest gap of these, and is the least suited to the metal. The learned potential PET-MAD relaxed 9 starts at this site. r²SCAN relaxed 3 of the resulting forms. Before r²SCAN's lowest form was chosen, another learned potential relaxed 64 distortions of the best so far, which gave no new form to try. The lattice is the clean stack's. Every formation energy includes r²SCAN's step to a 4×4×1 mesh, which is −0.01 eV. The oxide's band edges are its bulk's in the same functional, lined up by the potential at its inner atoms. A glass's lie in the tails of its bands. The cell is neutral, so any charge on the defect comes from the electrodes, whose Fermi level sets it. Every value is for this cell's 8.6 × 10¹³ defects per cm², with no correction to a lone defect. Inside the oxide that density favours smaller charges, lowers a positive defect's levels and raises a negative one's. No value has vibrations or temperature.", "known_errors": "Against 10 measured barriers for electrons, in stacks with stoichiometric interfaces, HSE06 was 1.34 eV off on average (42% of their size), mostly too low. That failed our check, as it did no better between like cases than predicting no change. Against 8 measured barriers for electrons, in stacks with oxidised interfaces, HSE06 was 0.80 eV off on average (25% of their size), mostly too low. That failed our check, as it did no better between like cases than predicting no change. A defect's shift of the barrier had the measured sign in 9 of 9 cases in HSE06, as a median over sites, though 7 of those medians were under 0.1 eV. No formation energy or size of a shift was checked. Where this model's barriers differ from a real gate's, a defect inside the oxide can take another charge there, and its energy differs by about its charge times that. In r²SCAN, doubling the cell's area (at one k-point) lowered the formation energies of charged defects inside the oxide by 0.07 to 0.21 eV in HfO₂ (four cases, averaging 3.5% of their mean size) and by 0.4 to 0.5 eV in SiO₂ (three, 23%). It moved two in amorphous Al₂O₃ by −0.1 and +0.7 eV, the second of which had rebuilt the small cell's glass, and two at an interface by up to 0.06 eV. A harder search, from other random starts, agreed within 0.02 eV in 22 of 23 sampled cases, and lowered one O vacancy in a glass by 1.4 eV (23%). Both used only PET-MAD. Further starts from another learned potential lowered 5 of 50 cases by over 0.1 eV, by a median of 0.4 eV (19%) and up to 4.8, and the method says whether this case had those. No search annealed, so a lower form can still be missed, above all in a glass.", "notes": ["In HSE06, LAK, r²SCAN and PBEsol the oxide's inner atoms hold a little charge at the Fermi level, in the tails of the electrode's states or in states of their own."], "conventions": "A formation energy exchanges atoms with O₂ molecules. Edges and peaks count from the Fermi level, and the near atoms' places from the defect, with z rising through the oxide from interface 1 to 2. The barrier runs from the Fermi level to the oxide's conduction edge. The bands' shift fades towards a far electrode because the two are shorted. The barrier's shift follows that of the bands back to the nearer interface, and a positive one raises the electrode's effective work function. A peak is one in the density of Kohn–Sham states on the oxide's atoms near the defect, between −5 and +2.8 eV, and isn't a charge transition level. An orbital of both spins that lay wholly on those atoms would count as two states. The energy of moving this site's O atom elsewhere is the vacancy's formation energy plus that of the O in its new place, in a separate cell with r²SCAN's structure, so the two don't interact. A negative scavenging energy means that the electrode's interior would take it. An O that is added at the interface often takes another's site and pushes that one along it or into the oxide, so its energy depends on this model's structure.", "the_site_in_the_clean_stack_in_r²SCAN": [{"atom": "O248", "bonds_angstrom": ["Ta 1.92", "Ti 2.14", "Ta 2.19"], "bader_charge": -1.26}], "formation_energy_eV": {"HSE06": 6.01, "LAK": 6.28, "r²SCAN": 6.23, "PBEsol": 5.87}, "scavenging_energies_eV": {"on an inner site of the electrode's N, which is pushed towards the interface or into it": {"HSE06": 6.89, "LAK": 6.83, "r²SCAN": 6.72, "PBEsol": 6.3}, "in a vacancy of N that the electrode already has": {"HSE06": 1.84, "LAK": 1.66, "r²SCAN": 1.52, "PBEsol": 1.5}}, "moving_its_O_to_the_nearer_interface_eV": {"HSE06": 3.24, "LAK": 3.39, "r²SCAN": 3.32, "PBEsol": 3.19}, "electron_barrier_of_the_clean_interface_eV": {"HSE06": 0.82, "LAK": 0.65, "r²SCAN": 0.62, "PBEsol": 0.56}, "shift_of_that_barrier_eV": {"HSE06": -0.06, "LAK": -0.04, "r²SCAN": -0.05, "PBEsol": -0.06}, "agreement_of_the_functionals": {"formation_energy": "the same sign in all, with a spread of 0.41 eV, or 7% of its mean size", "shift_of_the_barrier": "the same sign in all, with a spread of 0.02 eV"}, "relaxed_structure": {"r²SCAN": {"bonds_angstrom": {"Ta172": {"O218": 1.98, "O213": 2.03, "O147": 2.05, "O270": 2.07, "N9": 2.09}, "Ti21": {"N39": 2.06, "N9": 2.11, "N17": 2.12, "N18": 2.12, "N10": 2.13}, "Ta146": {"O249": 1.84, "O150": 1.88, "O176": 2.02, "O189": 2.06, "N18": 2.15}}, "distances_across_the_vacancy_angstrom": {"Ta172–Ti21": {"now": 3.04, "clean": 2.93}, "Ti21–Ta146": {"now": 3.18, "clean": 3.13}, "Ta172–Ta146": {"now": 4.39, "clean": 4.1}}, "largest_move_of_a_host_atom_angstrom": {"within 5 Å": 0.2, "beyond": 0.05}, "near_atoms_angstrom": {"Ta172": [2.0, 0.6, -0.06], "Ti21": [-0.04, -0.01, 2.12], "Ta146": [-2.23, -0.58, -0.11], "O150": [-1.82, -0.45, -1.94], "O147": [2.38, -1.41, -0.03], "O189": [-2.4, 1.46, 0.06], "N9": [2.03, 0.41, 2.02], "O218": [1.5, 2.51, -0.13], "N18": [-2.12, -0.44, 2.03], "N17": [0.35, -2.09, 2.11], "N10": [-0.48, 2.07, 2.11], "O176": [-1.7, -2.51, 0.07], "O270": [2.53, 0.55, -2.06], "Ti14": [1.58, 2.48, 2.03], "Ti20": [2.41, -1.72, 2.09], "O264": [0.21, 0.71, -3.58], "Ti22": [-2.56, 1.67, 2.09], "O213": [4.0, 0.94, -0.05], "O249": [-4.03, -0.89, 0.1], "N39": [-0.06, -0.01, 4.18]}}}, "electrons": {"HSE06": {"oxide_edges_nearest_the_defect_in_the_clean_stack_eV": {"valence": -3.96, "conduction": 0.82}, "those_edges_as_the_layer_of_defects_shifts_them_eV": {"valence": -4.01, "conduction": 0.77}, "peaks_that_it_adds_in_that_gap": [{"eV": -1.14, "state": "filled", "states_on_the_near_atoms": 0.5, "mostly_on": ["Ta172", "Ta146"]}, {"eV": -0.52, "state": "filled", "states_on_the_near_atoms": 0.4, "mostly_on": ["Ta172", "Ta146"]}], "bader_electrons_gained_by_the_electrode": 0.41, "bader_charges": {"Ta172": 2.3, "Ti21": 1.61, "Ta146": 2.69}, "their_changes_from_the_clean_stack": {"Ta172": -0.49, "Ti21": -0.27, "Ta146": -0.3}, "spin_on_the_near_atoms_muB": 0.0, "shift_of_the_oxide's_bands_eV_by_distance_from_that_interface": {"5 Å": -0.05, "7 Å": -0.04, "10 Å": -0.04, "12 Å": -0.03, "14 Å": -0.02}}, "LAK": {"oxide_edges_nearest_the_defect_in_the_clean_stack_eV": {"valence": -3.27, "conduction": 0.65}, "those_edges_as_the_layer_of_defects_shifts_them_eV": {"valence": -3.29, "conduction": 0.62}, "peaks_that_it_adds_in_that_gap": [{"eV": -0.87, "state": "filled", "states_on_the_near_atoms": 0.5, "mostly_on": ["Ta172", "Ta146"]}], "bader_electrons_gained_by_the_electrode": 0.39, "bader_charges": {"Ta172": 2.31, "Ti21": 1.64, "Ta146": 2.72}, "their_changes_from_the_clean_stack": {"Ta172": -0.52, "Ti21": -0.27, "Ta146": -0.29}, "spin_on_the_near_atoms_muB": 0.0, "shift_of_the_oxide's_bands_eV_by_distance_from_that_interface": {"5 Å": -0.03, "7 Å": -0.03, "10 Å": -0.03, "12 Å": -0.02, "14 Å": -0.01}}, "r²SCAN": {"oxide_edges_nearest_the_defect_in_the_clean_stack_eV": {"valence": -3.1, "conduction": 0.62}, "those_edges_as_the_layer_of_defects_shifts_them_eV": {"valence": -3.14, "conduction": 0.58}, "peaks_that_it_adds_in_that_gap": [{"eV": -0.4, "state": "filled", "states_on_the_near_atoms": 0.5, "mostly_on": ["Ta172", "Ta146"]}], "bader_electrons_gained_by_the_electrode": 0.39, "bader_charges": {"Ta172": 2.26, "Ti21": 1.58, "Ta146": 2.63}, "their_changes_from_the_clean_stack": {"Ta172": -0.48, "Ti21": -0.26, "Ta146": -0.29}, "spin_on_the_near_atoms_muB": 0.0, "shift_of_the_oxide's_bands_eV_by_distance_from_that_interface": {"5 Å": -0.04, "7 Å": -0.03, "10 Å": -0.03, "12 Å": -0.02, "14 Å": -0.02}}, "PBEsol": {"oxide_edges_nearest_the_defect_in_the_clean_stack_eV": {"valence": -2.69, "conduction": 0.56}, "those_edges_as_the_layer_of_defects_shifts_them_eV": {"valence": -2.74, "conduction": 0.51}, "peaks_that_it_adds_in_that_gap": [{"eV": -0.29, "state": "filled", "states_on_the_near_atoms": 0.6, "mostly_on": ["Ta172", "Ta146"]}], "bader_electrons_gained_by_the_electrode": 0.39, "bader_charges": {"Ta172": 2.17, "Ti21": 1.5, "Ta146": 2.5}, "their_changes_from_the_clean_stack": {"Ta172": -0.44, "Ti21": -0.24, "Ta146": -0.27}, "spin_on_the_near_atoms_muB": 0.0, "shift_of_the_oxide's_bands_eV_by_distance_from_that_interface": {"5 Å": -0.05, "7 Å": -0.04, "10 Å": -0.03, "12 Å": -0.02, "14 Å": -0.01}}}, "run_times": ["search of the defect's forms with the learned potential PET-MAD, 5 runs (269 to 271 atoms): 127 to 320 s each on 16 vCPUs (Intel Xeon).", "relaxation with r²SCAN, 22 runs (269 to 271 atoms): 133 to 2,241 s each on 16 vCPUs (AMD EPYC, Intel Xeon, Intel Xeon 6975P-C, Intel Xeon Platinum 8259CL).", "single point with r²SCAN, 12 runs (269 to 271 atoms): 274 to 2,133 s each on 32 vCPUs (AMD EPYC, AMD EPYC 9755, Intel Xeon).", "relaxations with a learned potential, and not DFT, 5 runs (269 to 271 atoms): 6 to 20 s each on one shared H100.", "single point with HSE06 (270 atoms): 236 s on one H200.", "single point with HSE06, 5 runs (269 to 271 atoms): 221 to 386 s each on one H100.", "single point with LAK, 6 runs (269 to 271 atoms): 605 to 1,804 s each on 32 vCPUs (AMD EPYC, Intel Xeon).", "single point with PBEsol, 6 runs (269 to 271 atoms): 385 to 1,774 s each on 32 vCPUs (AMD EPYC, AMD EPYC 9755, Intel Xeon).", "survey of an interstitial's places with the learned potential PET-MAD, 2 runs (271 atoms): 80 to 190 s each on 16 vCPUs (Intel Xeon).", "run in the DFT code that needed a larger machine, 3 runs (269 to 271 atoms): 3,814 to 8,270 s each on 60 vCPUs (AMD EPYC, Intel Xeon)."]}